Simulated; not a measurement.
{"series": "Interstitial Cu at the dislocations of InP", "what_changes": "the dislocation", "about": "These values are gathered from the members' own records, and the series may have further members that aren't given here. A pair of members is compared in the methods that have both. The methods disagree on it if two put it in opposite orders, each by more than any stated margin, and it's otherwise too close to tell if one is within that margin. Signs are counted likewise. A percentage is null where the mean size is within the margin. Agreement between methods doesn't show that they're right.", "quantities": [{"quantity": "the binding energy at the best place found, with the Fermi level at mid-gap unless a note says otherwise, in eV (positive for attraction)", "methods_and_checks": ["Plane-wave PAW DFT, on periodic arrays of dislocations 1 to 4 nm apart. r²SCAN relaxed the structures, and the other methods are single points. This kind of calculation missed its small check against measurements. In Si, r²SCAN binds neutral O 44% and neutral B 90% more strongly than measured, and neutral Au 53% more weakly, though measurements average over sites. A weaker check of sites, mostly against images of nitride alloys, passed with 9 of 10: in eight cases in GaN, AlN and diamond (four from one experiment) r²SCAN puts the solute on the observed side of the core, as its size alone would, and in GaN it picks the dislocation that gathers more Al, but not the one that gathers more Mg. Binding energies in other hosts, and the charge levels, are unchecked."], "members": [{"member": "30° Shockley partial (In core)", "note": "Its charge is +1 at the core and +1 in the perfect crystal. Its Fermi level is 65% of the way up the gap. Its record lists doubts.", "r²SCAN": 0.42, "HSE06": 0.41, "dielectric-dependent r²SCAN hybrid": 0.43}, {"member": "30° Shockley partial (P core)", "note": "Its charge is −1 at the core and +1 in the perfect crystal. Its record lists doubts.", "r²SCAN": 0.82, "HSE06": 0.56, "dielectric-dependent r²SCAN hybrid": 0.8}, {"member": "90° Shockley partial (In core; double period)", "note": "Its charge is +1 at the core and +1 in the perfect crystal. Its Fermi level is 64% of the way up the gap. Its record lists doubts.", "r²SCAN": 0.84, "HSE06": 0.8, "dielectric-dependent r²SCAN hybrid": 0.84}, {"member": "90° Shockley partial (P core; double period)", "note": "Its charge is −1 at the core and +1 in the perfect crystal. Its record lists doubts.", "r²SCAN": 0.5, "HSE06": 0.25, "dielectric-dependent r²SCAN hybrid": 0.48}, {"member": "perfect 60° dislocation (In core)", "note": "Its charge is +1 at the core and +1 in the perfect crystal. Its record lists doubts.", "r²SCAN": 0.11, "HSE06": 0.08, "dielectric-dependent r²SCAN hybrid": 0.12}, {"member": "perfect 60° dislocation (P core)", "note": "Its charge is +1 at the core and +1 in the perfect crystal. Its Fermi level is 63% of the way up the gap. Its record lists doubts.", "r²SCAN": 1.46, "HSE06": 1.4, "dielectric-dependent r²SCAN hybrid": 1.47}, {"member": "Lomer edge dislocation (In core)", "note": "Its charge is +1 at the core and +1 in the perfect crystal. Its record lists doubts."}, {"member": "perfect screw dislocation (glide set)", "note": "Its charge is +1 at the core and +1 in the perfect crystal. Its record lists doubts.", "r²SCAN": 0.86, "HSE06": 0.87, "dielectric-dependent r²SCAN hybrid": 0.93}]}]}